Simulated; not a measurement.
{"formula": "C12H14AgF6N6Sb", "space_group": "C2/c", "property": "Bader charges", "method": {"name": "r²SCAN+rVV10, with Bader's analysis of the density", "program": "our DFT code", "known_error": "In our tests on over 100 crystals, our DFT code's and VASP's mean charges of an element differed by 0.01 e in the median, and by about 0.3 e at most, in perchlorates, where our DFT code's match a calculation with all the electrons."}, "notes": ["Sites are numbered by element in the order of the structure's list, and are given only where an element's atoms differ by 0.05 e or more.", "A Bader charge is not an oxidation state: in a salt it's usually smaller, and in an alloy it also counts how the atoms share the space.", "Our own script averages the atoms' charges, and gives any maximum of the density on a bond between two like atoms of a non-metal or metalloid to those atoms.", "The values leave out spin–orbit coupling.", "The remaining notes are on the crystal's structure and ground state.", "r²SCAN+rVV10 puts Cu's and Ag's filled d levels too high, so such a compound's gap is typically 0.6 to 1.1 eV too narrow, and can close."], "structure": {"cell": {"a": 15.161, "b": 6.679, "c": 15.936, "beta": 107.02}, "sites": [["Ag", "4c", 0.25, 0.25, 0], ["Sb", "4e", 0, 0.5571, 0.25], ["C", "8f", 0.0418, 0.042, 0.4331], ["C", "8f", 0.0558, 0.1133, 0.0736], ["C", "8f", 0.1505, 0.18, 0.5674], ["C", "8f", 0.1653, 0.3552, 0.5235], ["C", "8f", 0.231, 0.0317, 0.3483], ["C", "8f", 0.2497, 0.2006, 0.3061], ["N", "8f", 0.0971, 0.0251, 0.5246], ["N", "8f", 0.1921, 0.1582, 0.6536], ["N", "8f", 0.2242, 0.4946, 0.5662], ["H", "8f", 0.0376, 0.1072, 0.9042], ["H", "8f", 0.0541, 0.2628, 0.0452], ["H", "8f", 0.0743, 0.1387, 0.3961], ["H", "8f", 0.0971, 0.1173, 0.1419], ["H", "8f", 0.1299, 0.3854, 0.4553], ["H", "8f", 0.1822, 0.0812, 0.815], ["H", "8f", 0.2165, 0.2201, 0.2365], ["F", "4e", 0, 0.2739, 0.25], ["F", "4e", 0, 0.8401, 0.25], ["F", "8f", 0.0349, 0.4483, 0.645], ["F", "8f", 0.1254, 0.4381, 0.82]], "relaxed_in": "r²SCAN+rVV10", "starting_structure": "a measured one from the Crystallography Open Database"}, "values": {"mean_charges_e": {"Ag": 0.61, "Sb": 3.39, "C": 0.57, "N": -1.27, "H": 0.08, "F": -0.73}, "charges_of_unlike_sites_e": {"C1": 0.35, "C2": 0.34, "C3": 1.07, "C4": 0.55, "C5": 0.49, "C6": 0.63, "N1": -1.25, "N2": -1.26, "N3": -1.3, "H1": 0.06, "H2": 0.05, "H3": 0.06, "H4": 0.09, "H5": 0.11, "H6": 0.12, "H7": 0.08}, "mean_basin_volumes_Å3": {"Ag": 24.4, "Sb": 8.2, "C": 8.3, "N": 12.5, "H": 5.8, "F": 16.3}}, "ground_state": {"method": "r²SCAN+rVV10", "program": "our DFT code", "energy_above_hull_meV_per_atom": 241, "magnetic_order": "none"}, "notes_on_the_results": {"notes": ["The remaining notes are on the crystal's structure and ground state.", "Its volume ends 5% smaller than in the measured structure from which it began. The calculation leaves out thermal and zero-point expansion."]}, "run_times": {"this_property": ["Our DFT code, r²SCAN+rVV10 single point with Bader charges (80 atoms, 48 k-points): 59 s on 16 vCPUs (AMD EPYC)."]}}